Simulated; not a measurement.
{"formula": "Ba2AgScO4", "space_group": "P4/mmm", "property": "Seebeck coefficient against doping and temperature", "of": {"carriers": "electrons"}, "method": {"name": "Boltzmann equation at a constant relaxation time, on r²SCAN's bands with spin–orbit coupling", "program": "The DFT code and BoltzTraP2 26.3.1", "known_error": "In our only tests with gaps over 1 eV in r²SCAN, on three oxides and TiCoSb, whose gaps reach 2.2 eV, it fell short of all 14 measured coefficients, typically by a third. Our checks add no k-points between the lines that a note describes, so a value can occasionally be off by several times what they show, above all where many bands cross near an edge, as in a supercell."}, "notes": ["Each mass is that of one parabolic band with as many electrons and the same conductivity or Seebeck coefficient.", "The values without an axis are for grains of all orientations side by side.", "While one sign of carrier conducts, the coefficient depends on how the relaxation time changes with energy, and not on its length. The second set of values has scattering in proportion to the density of states, which in doped crystals missed measurements by more, nearly always falling short, and sometimes had the wrong sign.", "The highest power factor is sought among the dopings of 10¹⁷ to 10²¹ per cm³ that give the coefficient the carriers' own sign, and leave the Fermi level within 0.5 eV of the gap.", "Doping only moves the Fermi level in the static crystal's bands, which is crude at 10²¹ per cm³. Phonon drag and polarons are left out, and whether the crystal can be so doped or so heated isn't calculated.", "The remaining notes are on the crystal's structure and ground state.", "r²SCAN puts Cu's and Ag's filled d levels too high, so such a compound's gap is typically 0.8 to 1.5 eV too narrow, and can close."], "structure": {"cell": {"a": 4.122, "c": 8.411}, "sites": [["Ag", "1a", 0, 0, 0], ["Ba", "2h", 0.5, 0.5, 0.2794], ["Sc", "1b", 0, 0, 0.5], ["O", "2e", 0, 0.5, 0.5], ["O", "2g", 0, 0, 0.2394]], "relaxed_in": "r²SCAN", "starting_structure": "a calculated one, made by putting other elements into a structure from the Materials Project or the Crystallography Open Database and relaxing it with the learned potential PET-OMat"}, "values": {"net_doping_per_cm3": [1e+18, 1e+19, 1e+20, 1e+21], "seebeck_coefficient_microvolt_per_K": {"300 K": [-629, -431, -238, -73], "600 K": [-708, -510, -313, -126], "900 K": [-750, -552, -354, -161]}, "seebeck_coefficient_with_scattering_by_density_of_states_microvolt_per_K": {"300 K": [-582, -385, -198, -63], "600 K": [-674, -476, -281, -103], "900 K": [-718, -520, -323, -133]}, "seebeck_coefficient_by_axis_microvolt_per_K": {"a": {"300 K": [-632, -435, -242, -73], "600 K": [-708, -509, -312, -121], "900 K": [-743, -544, -346, -150]}, "c": {"300 K": [-602, -404, -210, -73], "600 K": [-713, -515, -322, -174], "900 K": [-803, -605, -410, -236]}}, "conductivity_over_relaxation_time_1e18_per_ohm_m_s": {"300 K": [0.018, 0.18, 1.8, 18], "600 K": [0.018, 0.18, 1.8, 17], "900 K": [0.017, 0.17, 1.7, 16]}, "conductivity_over_relaxation_time_by_axis_1e18_per_ohm_m_s": {"a": {"300 K": [0.024, 0.24, 2.4, 24], "600 K": [0.024, 0.24, 2.4, 23], "900 K": [0.022, 0.22, 2.2, 21]}, "c": {"300 K": [0.0066, 0.066, 0.62, 4.4], "600 K": [0.0055, 0.055, 0.54, 5.2], "900 K": [0.006, 0.06, 0.61, 6.6]}}, "fermi_level_above_the_conduction_band_bottom_eV": {"300 K": [-0.12, -0.06, 0.0, 0.12], "600 K": [-0.3, -0.18, -0.06, 0.11], "900 K": [-0.5, -0.32, -0.13, 0.09]}, "conductivity_mass_in_electron_masses": {"300 K": [1.5, 1.5, 1.5, 1.6], "600 K": [1.6, 1.6, 1.6, 1.6], "900 K": [1.7, 1.7, 1.7, 1.7]}, "seebeck_mass_in_electron_masses": {"300 K": [2.9, 2.9, 2.9, 2.5], "600 K": [2.6, 2.6, 2.6, 2.4], "900 K": [2.4, 2.4, 2.4, 2.3]}, "highest_power_factor_over_relaxation_time_1e10_W_per_m_K2_s": {"300 K": 13, "600 K": 29, "900 K": 42}, "doping_at_that_power_factor_per_cm3": {"300 K": 3e+20, "600 K": 6e+20, "900 K": 9e+20}, "seebeck_coefficient_at_that_power_factor_microvolt_per_K": {"300 K": -145, "600 K": -161, "900 K": -168}, "gap_of_these_bands_eV": 2.28}, "ground_state": {"method": "r²SCAN", "program": "dft", "energy_above_hull_meV_per_atom": 0, "magnetic_order": "none"}, "notes_on_the_results": {"notes": ["The bands have a gap of 2.28 eV, against a gap of 2.33 eV without spin–orbit coupling.", "Within 0.3 eV of their bottom, the conduction bands have minima at X (2 valleys). Valleys with a barrier of under 15 meV between them count as one. Where two bands cross, the interpolation can make the crossing look like a valley.", "The sums count the calculated bands' states within 1.2 eV of the band edges, with BoltzTraP2's limit on the Fermi function's argument (fd._FD_XMAX) set to 60. For the second set, our script finds the mean squared velocity at each energy in bins of 0.005 meV, on up to eight randomly shifted k-meshes.", "BoltzTraP2 interpolated the bands from 398 k-points that symmetry leaves distinct, and misses further points near the edges by about 1 meV. The crystal's lattice planes lie up to 8.4 Å apart, so each k-point near a band edge was put on a line of 12 across the zone, at right angles to those planes. As a check, the sums were repeated with lines of half as many, and with a Fourier series that is smoother from one line to the next, each time with other random shifts. That changes the given tables of Seebeck coefficients and conductivities by 1% or less, with a coefficient's size taken as at least 86 μV/K and at most 500."]}, "run_times": {"this_property": ["r²SCAN+SOC single point with band energies, 2 runs (8 atoms, 64 k-points): 9 s (bands at 40 k-points) and 19 s (bands at 128 k-points) on 16 vCPUs (AMD EPYC).", "r²SCAN+SOC single point with band energies (8 atoms, 64 k-points, bands at 4 k-points): 12 s on 4 vCPUs (Intel Xeon).", "r²SCAN+SOC single point with band energies, 2 runs (8 atoms, 64 k-points, bands at 134 k-points): 90 s to 2.9 min each on 4 vCPUs (Intel Xeon).", "BoltzTraP2, band interpolation and Boltzmann transport, 3 runs (8 atoms, 7 bands): from 9 s to 13 s (both of those: 398 irreducible k-points) on 4 vCPUs (AMD EPYC), summing to 31 s.", "BoltzTraP2, band interpolation and search for valleys (8 atoms, 7 bands, 136 irreducible k-points): 3 s on 4 vCPUs (Intel Xeon).", "Together these used 28 vCPU-minutes."]}}